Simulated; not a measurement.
{"formula": "Eu4OCl6", "space_group": "P6_3mc", "property": "electronic permittivity and Born charges", "method": {"name": "HSE06 perturbation theory, with the ions held, on the structure from r²SCAN+rVV10, in its magnetic order", "program": "dft", "known_error": "In our tests of HSE06 on 15 magnetic insulators, beside four in which it gave no value or didn't finish, the electronic permittivity was typically 6% from the measured one, and no crystal's mean error was much over 10%, except in two compounds of Eu, whose values were 20 and 51% too high."}, "notes": ["The indices and the reflectance, at normal incidence, hold well below the gap and above the vibrations, and the polarisability is by Clausius and Mossotti's relation. A single permittivity is a mean over directions, and the single index and the reflectance follow from the mean electronic permittivity. The principal indices are listed lowest first, and the birefringence is their spread.", "Tensors have x along a and y in the plane of a and b, and a Born tensor is that of the atom at its site's listed position, with a row for each direction of the field. An element's sites are numbered in the structure's order.", "The structure's stability wasn't tested in HSE06.", "The remaining notes are on the crystal's structure and ground state.", "r²SCAN can make the volume of a compound of divalent Eu 5% too small.", "r²SCAN puts europium's filled 4f states too high, so the real gap may be much wider than r²SCAN's.", "r²SCAN+rVV10 can choose the wrong magnetic order, or give one to a crystal that really has none."], "caution": "Some of these results are doubtful; see the notes after them.", "values": {"electronic_permittivity": 3.37, "refractive_index": 1.84, "principal_refractive_indices": [1.83, 1.83, 1.849], "birefringence": 0.019, "reflectance_below_the_gap": 0.087, "electronic_polarisability_Å3_per_formula_unit": 28.1, "electronic_permittivity_tensor": [[3.35, 0, 0], [0, 3.35, 0], [0, 0, 3.42]], "born_charges_e": [{"site": "Eu1", "mean": 2.52, "tensor": [[2.25, 0, 0], [0, 2.25, 0], [0, 0, 3.04]]}, {"site": "Eu2", "mean": 2.52, "tensor": [[2.59, -0.05, -0.18], [-0.05, 2.53, 0.1], [-0.17, 0.1, 2.45]]}, {"site": "O", "mean": -2.45, "tensor": [[-2.41, 0, 0], [0, -2.41, 0], [0, 0, -2.53]]}, {"site": "Cl1", "mean": -1.25, "tensor": [[-1.15, -0.23, -0.12], [-0.23, -1.42, 0.07], [-0.11, 0.06, -1.18]]}, {"site": "Cl2", "mean": -1.29, "tensor": [[-1.28, 0.1, -0.05], [0.1, -1.17, 0.03], [-0.05, 0.03, -1.43]]}]}, "structure": {"cell": {"a": 9.348, "c": 7.056}, "sites": [["Eu", "2b", "1/3", "2/3", 0], ["Eu", "6c", 0.1962, 0.8038, 0.434], ["O", "2b", "1/3", "2/3", 0.329], ["Cl", "6c", 0.1408, 0.8592, 0.0399], ["Cl", "6c", 0.4678, 0.5322, 0.7205]], "relaxed_in": "r²SCAN+rVV10", "starting_structure": "a measured one from the Crystallography Open Database"}, "ground_state": {"method": "r²SCAN+rVV10", "program": "dft", "energy_above_hull_meV_per_atom": 0, "magnetic_order": "ferromagnetic"}, "notes_on_the_results": {"notes": ["Where the gap without exact exchange is narrow or closed, as it is here, HSE06's electronic permittivity can be far off."]}, "run_times": {"this_property": ["HSE06 single point (22 atoms, 3×3×3 k-mesh, spin-polarised): 89 s on 16 vCPUs (AMD EPYC).", "HSE06 DFPT permittivity and Born charges with their ground state (22 atoms, 3×3×3 k-mesh, further k-points of its own for the field's response, spin-polarised): 11 min on 32 vCPUs (AMD EPYC).", "Together these used 6.3 vCPU-hours."]}}